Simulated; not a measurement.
{"formula": "Na2CaMnF6", "space_group": "R3", "property": "band gap", "method": {"name": "HSE06, without phonons or spin–orbit coupling", "program": "dft"}, "notes": ["The least direct gap is taken within one spin.", "Excitations within a partly filled d shell can absorb light far below this gap.", "Coordinates of k are in the reciprocal axes of the conventional cell.", "The remaining notes are on the crystal's structure and ground state.", "r²SCAN+U can choose the wrong magnetic order, or give one to a crystal that really has none."], "caution": "The crystal's structure or ground state is in some doubt; see the notes after the results.", "structure": {"cell": {"a": 5.67, "c": 14.85}, "sites": [["Na", "3a", 0, 0, 0], ["Na", "3a", 0, 0, 0.4981], ["Ca", "3a", 0, 0, 0.2119], ["Mn", "3a", 0, 0, 0.7095], ["F", "9b", 0.0477, 0.3476, 0.7775], ["F", "9b", 0.0542, 0.6836, 0.2812]], "relaxed_in": "r²SCAN+U (U = 1.7 eV on Mn)", "starting_structure": "a calculated one from the Alexandria database"}, "values": {"band_gap_eV": 5.22, "gap_type": "indirect", "valence_top_at": "zone-boundary point k = (0.5, 0, 0.5)", "conduction_bottom_at": "Γ", "least_direct_gap_eV": 5.29, "least_direct_gap_at": "Γ", "sizes_of_the_largest_moments_within_atomic_spheres_μB": {"Mn": 4.27}}, "ground_state": {"method": "r²SCAN+U", "program": "dft", "energy_above_hull_meV_per_atom": 34, "band_gap_eV": 4.06, "magnetic_order": "ferromagnetic", "kind_of_order_is_decided_in_this_method": false}, "notes_on_the_results": {"notes": ["Both edges belong to the majority spin.", "The remaining notes are on the crystal's structure and ground state.", "The magnetic order is undecided, since the lowest states are too close to rank with confidence.", "The gap depends on the order: in r²SCAN+U and on the same k-points, another state, with opposed spins and no net moment, has a gap that is 0.21 eV wider."], "on_the_method": {"known_error": "We have no test on such salts of divalent manganese, and in our tests on ten ionic halides without moments, to which it gave 4 to 6 eV, HSE06 was 1.1 to 2.6 eV narrower than the measured band gap."}}, "run_times": {"this_property": ["HSE06 single point with band energies (10 atoms, 50 k-points, bands at 4 k-points, spin-polarised): 56 s on 16 vCPUs (Intel Xeon)."]}}